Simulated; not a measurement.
{"formula": "SrCoN", "space_group": "P4_2/mmc", "property": "band gap", "method": {"name": "HSE06, without phonons or spin–orbit coupling", "program": "dft", "known_error": "In our tests on 44 magnetic insulators of 3d metals, HSE06 missed the measured gap, mostly an edge of absorption, by 0.7 eV on average, and was usually too wide."}, "notes": ["Whether the gap is direct is judged in the zone of the magnetic cell, which is twice as large as the crystal's primitive cell and folds its bands.", "HSE06 can open a false gap in a magnetic chalcogenide, pnictide or intermetallic compound of V, Cr, Fe, Co or Ni that is really a metal, or make a real gap far too wide: in one of our tests three times the measured one.", "The remaining notes are on the crystal's structure and ground state.", "r²SCAN can give a metal moments that are too large, or that the real one lacks, and can choose the wrong order."], "caution": "The crystal's structure or ground state is in some doubt; see the notes after the results.", "values": {"band_gap_eV": 0.62, "gap_type": "direct", "least_direct_gap_eV": 0.62}, "structure": {"cell": {"a": 3.611, "c": 7.771}, "sites": [["Sr", "2e", 0, 0, 0.25], ["Co", "2b", 0.5, 0.5, 0], ["N", "2c", 0, 0.5, 0]], "relaxed_in": "r²SCAN", "starting_structure": "a calculated one, made by putting other elements into a structure from the Materials Project or the Crystallography Open Database and relaxing it with the learned potential PET-OMat"}, "ground_state": {"method": "r²SCAN", "program": "dft", "energy_above_hull_meV_per_atom": 10, "band_gap_eV": 0.0, "magnetic_order": "antiferromagnetic"}, "notes_on_the_results": {"notes": ["The structure was relaxed as a metal's, since r²SCAN leaves it no gap.", "The remaining notes are on the crystal's structure and ground state.", "The crystal lies 10 meV per atom above another structure of this formula, one from our own calculations in space group P4/mmm.", "The ground state's bands, in r²SCAN, touch or overlap only slightly, and that functional can close a real gap."]}, "run_times": {"this_property": ["HSE06 single point with band energies, 2 runs (12 atoms, 72 k-points, spin-polarised): 35 s (bands at 3 k-points) and 41 s (bands at 7 k-points) on 16 vCPUs (AMD EPYC).", "PBEsol+U single point, 2 runs (12 atoms, 18 k-points, spin-polarised): 6 to 7 s each on 4 vCPUs (AMD EPYC).", "PBEsol+U search for the lowest filling of the orbitals (12 atoms, 18 k-points, spin-polarised, light settings): 14 s on 4 vCPUs (AMD EPYC).", "HSE06 single point with band energies (12 atoms, 72 k-points, bands at 7 k-points, spin-polarised): 4.3 min on 16 vCPUs (AMD EPYC).", "Together these used 91 vCPU-minutes."]}}